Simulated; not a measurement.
{"formula": "MgCdSeS", "space_group": "R3m", "property": "second-order optical susceptibility", "method": {"name": "r²SCAN perturbation theory to third order, for the electrons at low frequency with the ions held, on the structure from r²SCAN+rVV10", "program": "The DFT code, with our own scripts for the figures over directions", "known_error": "In our tests on 17 crystals with gaps over 1.5 eV in r²SCAN, a main entry was typically 15% from the one measured with infrared light and at worst 3 times it, in NaNO₂, and small entries were far rougher."}, "notes": ["The response has local fields but no excitons, and keeps r²SCAN's own gap, which is about 1.9 eV on its k-mesh, though a mesh can miss the band edges.", "d is half of χ⁽²⁾, in Voigt's notation with x along a and z along c. Symmetry, and Kleinman's at low frequency, gives the entries that aren't listed, and all change sign in the inverted crystal.", "A powder's d is Kurtz and Perry's root mean square over orientations, which ignores phase matching. The largest d is a size, without its sign.", "Miller's ratio is the powder's d over the cube of the mean linear susceptibility.", "The remaining notes are on the crystal's structure and ground state.", "The gap in r²SCAN+rVV10 is typically 20 to 30% too narrow, by our tests."], "values": {"powder_d_pm_per_V": 7.21, "largest_d_with_pump_and_harmonic_polarised_alike_pm_per_V": 12.0, "light_polarised_for_that_d": "along c", "d_pm_per_V": {"d33": -12.0, "d22": 7.58, "d31": 2.49}, "refractive_indices_for_light_polarised": {"across c": 2.231, "along c": 2.2}, "miller_ratio_pm_per_V": 0.119}, "structure": {"cell": {"a": 4.15, "c": 20.441}, "sites": [["Mg", "3a", 0, 0, 0], ["Cd", "3a", 0, 0, 0.4907], ["Se", "3a", 0, 0, 0.8745], ["S", "3a", 0, 0, 0.3667]], "relaxed_in": "r²SCAN+rVV10", "starting_structure": "a calculated one from the Alexandria database"}, "ground_state": {"method": "r²SCAN+rVV10", "program": "dft", "energy_above_hull_meV_per_atom": 68, "magnetic_order": "none"}, "run_times": {"this_property": ["r²SCAN DFPT Raman tensors and χ⁽²⁾ with their ground state (4 atoms, 6×6×6 k-mesh, 12×12×12 k-mesh for the density and further k-points of its own for the field's response): 2.2 min on 16 vCPUs (AMD EPYC)."]}}